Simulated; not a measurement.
{"formula": "Cs2PbCdBr6", "space_group": "Fm-3m", "property": "Bader charges", "method": {"name": "r²SCAN+rVV10, with Bader's analysis of the density", "program": "our DFT code", "known_error": "In our tests on over 100 crystals, our DFT code's and VASP's mean charges of an element differed by 0.01 e in the median, and by about 0.3 e at most, in perchlorates, where our DFT code's match a calculation with all the electrons."}, "notes": ["A Bader charge is not an oxidation state: in a salt it's usually smaller, and in an alloy it also counts how the atoms share the space.", "Our own script averages the atoms' charges, and gives any maximum of the density on a bond between two like atoms of a non-metal or metalloid to those atoms.", "The values leave out spin–orbit coupling.", "The remaining notes are on the crystal's structure and ground state.", "Without spin–orbit coupling, the gap in r²SCAN+rVV10 of a halide of Tl or Pb is typically about 10% too narrow.", "With spin–orbit coupling a gap in r²SCAN+rVV10 is usually too narrow, so it needn't be nearer the real one than the gap without."], "structure": {"cell": {"a": 11.364}, "sites": [["Cs", "8c", 0.25, 0.25, 0.25], ["Pb", "4a", 0, 0, 0], ["Cd", "4b", 0.5, 0.5, 0.5], ["Br", "24e", 0.2589, 0, 0]], "relaxed_in": "r²SCAN+rVV10", "starting_structure": "a calculated one from the Alexandria database"}, "values": {"mean_charges_e": {"Cs": 0.88, "Pb": 1.2, "Cd": 1.09, "Br": -0.67}, "mean_basin_volumes_Å3": {"Cs": 42.2, "Pb": 23.6, "Cd": 16.5, "Br": 40.2}}, "ground_state": {"method": "r²SCAN+rVV10", "program": "our DFT code", "energy_above_hull_meV_per_atom": 22, "magnetic_order": "none"}, "run_times": {"this_property": ["Our DFT code, r²SCAN+rVV10 single point with Bader charges (10 atoms, 5×5×5 k-mesh): 16 s on 4 vCPUs (Intel Xeon)."]}}